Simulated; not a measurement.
{"formula": "C16H14F2O3S", "space_group": "P1", "property": "electric field gradients and quadrupole couplings", "method": {"name": "r²SCAN+rVV10", "program": "dft", "known_error": "In our tests on 74 crystals, 83 quadrupole couplings of various elements lay typically 10% from the measured ones, and within 25% four times in five, though small ones can be far off."}, "notes": ["The gradients are for atoms at rest. Vzz is the tensor's principal value of largest size. A coupling is the size of eQVzz/h, for the isotope's tabulated quadrupole moment Q (Stone, IAEA, INDC(NDS)-0833, 2021). A site's number counts its element's sites in the structure's order.", "Our tests had no ²H. Where water or a CH₃, NH₃ or NH₄ group turns, a measured coupling is an average, and can be far smaller.", "The remaining notes are on the crystal's structure and ground state.", "In a crystal of molecules, the gap in r²SCAN+rVV10 was typically 35 to 45% narrower than by G₀W₀ in our tests."], "caution": "Some of these results are doubtful; see the notes after them.", "structure": {"cell": {"a": 7.841, "b": 8.449, "c": 11.109, "alpha": 90.04, "beta": 81.22, "gamma": 69.42}, "sites": [["C", "1a", 0, 0, 0], ["C", "1a", 0.0005, 0.0331, 0.1341], ["C", "1a", 0.0233, 0.9012, 0.7531], ["C", "1a", 0.0319, 0.7106, 0.4165], ["C", "1a", 0.0703, 0.8303, 0.958], ["C", "1a", 0.0569, 0.5108, 0.6106], ["C", "1a", 0.0864, 0.7807, 0.8362], ["C", "1a", 0.2047, 0.618, 0.4454], ["C", "1a", 0.2187, 0.5157, 0.5435], ["C", "1a", 0.2188, 0.0676, 0.4785], ["C", "1a", 0.3163, 0.8855, 0.1535], ["C", "1a", 0.3205, 0.413, 0.0924], ["C", "1a", 0.3384, 0.3219, 0.1964], ["C", "1a", 0.4407, 0.1501, 0.8134], ["C", "1a", 0.4457, 0.1029, 0.6925], ["C", "1a", 0.479, 0.4222, 0.024], ["C", "1a", 0.51, 0.2463, 0.2325], ["C", "1a", 0.5098, 0.8842, 0.5213], ["C", "1a", 0.5162, 0.0298, 0.8939], ["C", "1a", 0.5212, 0.9344, 0.6497], ["C", "1a", 0.5951, 0.8623, 0.85], ["C", "1a", 0.5971, 0.8115, 0.7306], ["C", "1a", 0.6528, 0.343, 0.0548], ["C", "1a", 0.6685, 0.2569, 0.163], ["C", "1a", 0.6931, 0.8012, 0.4348], ["C", "1a", 0.77, 0.275, 0.4171], ["C", "1a", 0.7631, 0.6694, 0.2339], ["C", "1a", 0.8531, 0.1881, 0.2067], ["C", "1a", 0.869, 0.7034, 0.4829], ["C", "1a", 0.8827, 0.6016, 0.5836], ["C", "1a", 0.9394, 0.1228, 0.9154], ["C", "1a", 0.9481, 0.0694, 0.7954], ["H", "1a", 0.021, 0.795, 0.3423], ["H", "1a", 0.0281, 0.8677, 0.6581], ["H", "1a", 0.1128, 0.7344, 0.023], ["H", "1a", 0.1458, 0.6475, 0.8073], ["H", "1a", 0.1635, 0.1702, 0.4199], ["H", "1a", 0.1577, 0.1101, 0.5735], ["H", "1a", 0.1821, 0.96, 0.4528], ["H", "1a", 0.189, 0.4669, 0.0613], ["H", "1a", 0.2168, 0.3082, 0.249], ["H", "1a", 0.2746, 0.8002, 0.2161], ["H", "1a", 0.3292, 0.6273, 0.393], ["H", "1a", 0.3504, 0.4486, 0.5713], ["H", "1a", 0.3638, 0.8223, 0.0621], ["H", "1a", 0.3755, 0.2822, 0.8446], ["H", "1a", 0.3876, 0.1973, 0.6302], ["H", "1a", 0.4291, 0.9121, 0.1848], ["H", "1a", 0.4394, 0.7924, 0.5276], ["H", "1a", 0.5205, 0.1785, 0.3153], ["H", "1a", 0.5141, 0.0631, 0.9884], ["H", "1a", 0.6348, 0.3657, 0.406], ["H", "1a", 0.7069, 0.6028, 0.176], ["H", "1a", 0.7199, 0.9056, 0.3864], ["H", "1a", 0.7594, 0.2221, 0.5061], ["H", "1a", 0.7583, 0.7897, 0.1942], ["H", "1a", 0.866, 0.3439, 0.4119], ["H", "1a", 0.9119, 0.2885, 0.2014], ["H", "1a", 0.9075, 0.5909, 0.236], ["H", "1a", 0.9822, 0.9231, 0.1793], ["O", "1a", 0.1712, 0.0432, 0.1551], ["O", "1a", 0.4128, 0.0256, 0.4586], ["O", "1a", 0.5603, 0.5497, 0.6176], ["O", "1a", 0.6523, 0.6969, 0.3503], ["O", "1a", 0.8351, 0.1372, 0.3281], ["O", "1a", 0.9756, 0.3929, 0.0183], ["S", "1a", 0.6892, 0.5885, 0.6885], ["S", "1a", 0.8484, 0.3484, 0.9491], ["F", "1a", 0.071, 0.4174, 0.7095], ["F", "1a", 0.4627, 0.5075, 0.921], ["F", "1a", 0.6737, 0.7445, 0.9263], ["F", "1a", 0.877, 0.1859, 0.7164]], "relaxed_in": "r²SCAN+rVV10", "starting_structure": "a measured one from the Crystallography Open Database"}, "values": {"sites": {"C1": {"Vzz_1e21_V_per_m2": 2.54, "asymmetry": 0.36}, "C2": {"Vzz_1e21_V_per_m2": 3.09, "asymmetry": 0.29}, "C3": {"Vzz_1e21_V_per_m2": 2.31, "asymmetry": 0.32}, "C4": {"Vzz_1e21_V_per_m2": 2.66, "asymmetry": 0.17}, "C5": {"Vzz_1e21_V_per_m2": 2.6, "asymmetry": 0.2}, "C6": {"Vzz_1e21_V_per_m2": -4.25, "asymmetry": 0.81}, "C7": {"Vzz_1e21_V_per_m2": 3.36, "asymmetry": 0.06}, "C8": {"Vzz_1e21_V_per_m2": 3.39, "asymmetry": 0.03}, "C9": {"Vzz_1e21_V_per_m2": 2.63, "asymmetry": 0.31}, "C10": {"Vzz_1e21_V_per_m2": 4.02, "asymmetry": 0.04}, "C11": {"Vzz_1e21_V_per_m2": 3.9, "asymmetry": 0.11}, "C12": {"Vzz_1e21_V_per_m2": 2.5, "asymmetry": 0.34}, "C13": {"Vzz_1e21_V_per_m2": 3.47, "asymmetry": 0.04}, "C14": {"Vzz_1e21_V_per_m2": 3.38, "asymmetry": 0.07}, "C15": {"Vzz_1e21_V_per_m2": 2.68, "asymmetry": 0.13}, "C16": {"Vzz_1e21_V_per_m2": -4.28, "asymmetry": 0.82}, "C17": {"Vzz_1e21_V_per_m2": 2.87, "asymmetry": 0.25}, "C18": {"Vzz_1e21_V_per_m2": 3.36, "asymmetry": 0.44}, "C19": {"Vzz_1e21_V_per_m2": 2.24, "asymmetry": 0.33}, "C20": {"Vzz_1e21_V_per_m2": 2.72, "asymmetry": 0.34}, "C21": {"Vzz_1e21_V_per_m2": -4.21, "asymmetry": 0.82}, "C22": {"Vzz_1e21_V_per_m2": -1.44, "asymmetry": 0.39}, "C23": {"Vzz_1e21_V_per_m2": -1.44, "asymmetry": 0.11}, "C24": {"Vzz_1e21_V_per_m2": 2.72, "asymmetry": 0.32}, "C25": {"Vzz_1e21_V_per_m2": 3.31, "asymmetry": 0.43}, "C26": {"Vzz_1e21_V_per_m2": 4.14, "asymmetry": 0.1}, "C27": {"Vzz_1e21_V_per_m2": 3.83, "asymmetry": 0.12}, "C28": {"Vzz_1e21_V_per_m2": 3.23, "asymmetry": 0.43}, "C29": {"Vzz_1e21_V_per_m2": 2.64, "asymmetry": 0.3}, "C30": {"Vzz_1e21_V_per_m2": -1.47, "asymmetry": 0.24}, "C31": {"Vzz_1e21_V_per_m2": -1.45, "asymmetry": 0.16}, "C32": {"Vzz_1e21_V_per_m2": -4.22, "asymmetry": 0.81}, "H1": {"Vzz_1e21_V_per_m2": 2.87, "asymmetry": 0.09, "isotope": "2H", "quadrupole_coupling_size_MHz": 0.198, "highest_NQR_line_MHz": 0.153}, "H2": {"Vzz_1e21_V_per_m2": 2.87, "asymmetry": 0.07, "isotope": "2H", "quadrupole_coupling_size_MHz": 0.199, "highest_NQR_line_MHz": 0.152}, "H3": {"Vzz_1e21_V_per_m2": 2.89, "asymmetry": 0.08, "isotope": "2H", "quadrupole_coupling_size_MHz": 0.2, "highest_NQR_line_MHz": 0.154}, "H4": {"Vzz_1e21_V_per_m2": 2.88, "asymmetry": 0.06, "isotope": "2H", "quadrupole_coupling_size_MHz": 0.199, "highest_NQR_line_MHz": 0.153}, "H5": {"Vzz_1e21_V_per_m2": 2.82, "asymmetry": 0.09, "isotope": "2H", "quadrupole_coupling_size_MHz": 0.195, "highest_NQR_line_MHz": 0.151}, "H6": {"Vzz_1e21_V_per_m2": 2.69, "asymmetry": 0.08, "isotope": "2H", "quadrupole_coupling_size_MHz": 0.186, "highest_NQR_line_MHz": 0.143}, "H7": {"Vzz_1e21_V_per_m2": 2.7, "asymmetry": 0.08, "isotope": "2H", "quadrupole_coupling_size_MHz": 0.186, "highest_NQR_line_MHz": 0.144}, "H8": {"Vzz_1e21_V_per_m2": 2.8, "asymmetry": 0.07, "isotope": "2H", "quadrupole_coupling_size_MHz": 0.193, "highest_NQR_line_MHz": 0.148}, "H9": {"Vzz_1e21_V_per_m2": 2.91, "asymmetry": 0.07, "isotope": "2H", "quadrupole_coupling_size_MHz": 0.201, "highest_NQR_line_MHz": 0.154}, "H10": {"Vzz_1e21_V_per_m2": 2.68, "asymmetry": 0.09, "isotope": "2H", "quadrupole_coupling_size_MHz": 0.185, "highest_NQR_line_MHz": 0.143}, "H11": {"Vzz_1e21_V_per_m2": 2.79, "asymmetry": 0.05, "isotope": "2H", "quadrupole_coupling_size_MHz": 0.193, "highest_NQR_line_MHz": 0.147}, "H12": {"Vzz_1e21_V_per_m2": 2.82, "asymmetry": 0.08, "isotope": "2H", "quadrupole_coupling_size_MHz": 0.195, "highest_NQR_line_MHz": 0.15}, "H13": {"Vzz_1e21_V_per_m2": 2.68, "asymmetry": 0.07, "isotope": "2H", "quadrupole_coupling_size_MHz": 0.185, "highest_NQR_line_MHz": 0.142}, "H14": {"Vzz_1e21_V_per_m2": 2.9, "asymmetry": 0.06, "isotope": "2H", "quadrupole_coupling_size_MHz": 0.2, "highest_NQR_line_MHz": 0.153}, "H15": {"Vzz_1e21_V_per_m2": 2.95, "asymmetry": 0.05, "isotope": "2H", "quadrupole_coupling_size_MHz": 0.204, "highest_NQR_line_MHz": 0.156}, "H16": {"Vzz_1e21_V_per_m2": 2.77, "asymmetry": 0.09, "isotope": "2H", "quadrupole_coupling_size_MHz": 0.191, "highest_NQR_line_MHz": 0.148}, "H17": {"Vzz_1e21_V_per_m2": 2.53, "asymmetry": 0.05, "isotope": "2H", "quadrupole_coupling_size_MHz": 0.175, "highest_NQR_line_MHz": 0.133}, "H18": {"Vzz_1e21_V_per_m2": 2.77, "asymmetry": 0.05, "isotope": "2H", "quadrupole_coupling_size_MHz": 0.191, "highest_NQR_line_MHz": 0.146}, "H19": {"Vzz_1e21_V_per_m2": 2.88, "asymmetry": 0.07, "isotope": "2H", "quadrupole_coupling_size_MHz": 0.199, "highest_NQR_line_MHz": 0.153}, "H20": {"Vzz_1e21_V_per_m2": 2.72, "asymmetry": 0.08, "isotope": "2H", "quadrupole_coupling_size_MHz": 0.188, "highest_NQR_line_MHz": 0.144}, "H21": {"Vzz_1e21_V_per_m2": 2.8, "asymmetry": 0.07, "isotope": "2H", "quadrupole_coupling_size_MHz": 0.194, "highest_NQR_line_MHz": 0.149}, "H22": {"Vzz_1e21_V_per_m2": 2.44, "asymmetry": 0.02, "isotope": "2H", "quadrupole_coupling_size_MHz": 0.169, "highest_NQR_line_MHz": 0.128}, "H23": {"Vzz_1e21_V_per_m2": 2.77, "asymmetry": 0.08, "isotope": "2H", "quadrupole_coupling_size_MHz": 0.192, "highest_NQR_line_MHz": 0.147}, "H24": {"Vzz_1e21_V_per_m2": 2.65, "asymmetry": 0.07, "isotope": "2H", "quadrupole_coupling_size_MHz": 0.183, "highest_NQR_line_MHz": 0.141}, "H25": {"Vzz_1e21_V_per_m2": 2.69, "asymmetry": 0.09, "isotope": "2H", "quadrupole_coupling_size_MHz": 0.186, "highest_NQR_line_MHz": 0.143}, "H26": {"Vzz_1e21_V_per_m2": 2.53, "asymmetry": 0.05, "isotope": "2H", "quadrupole_coupling_size_MHz": 0.175, "highest_NQR_line_MHz": 0.133}, "H27": {"Vzz_1e21_V_per_m2": 2.67, "asymmetry": 0.07, "isotope": "2H", "quadrupole_coupling_size_MHz": 0.185, "highest_NQR_line_MHz": 0.142}, "H28": {"Vzz_1e21_V_per_m2": 2.55, "asymmetry": 0.03, "isotope": "2H", "quadrupole_coupling_size_MHz": 0.177, "highest_NQR_line_MHz": 0.134}, "O1": {"Vzz_1e21_V_per_m2": -19.0, "asymmetry": 0.95, "Vzz_axis": "at 89° to its shortest bond (to C)", "isotope": "17O", "quadrupole_coupling_size_MHz": 11.8, "highest_NQR_line_MHz": 3.15}, "O2": {"Vzz_1e21_V_per_m2": -19.0, "asymmetry": 0.94, "Vzz_axis": "at 89° to its shortest bond (to C)", "isotope": "17O", "quadrupole_coupling_size_MHz": 11.7, "highest_NQR_line_MHz": 3.13}, "O3": {"Vzz_1e21_V_per_m2": 16.2, "asymmetry": 0.33, "Vzz_axis": "towards a neighbouring S", "isotope": "17O", "quadrupole_coupling_size_MHz": 10.0, "highest_NQR_line_MHz": 2.95}, "O4": {"Vzz_1e21_V_per_m2": -19.1, "asymmetry": 0.92, "Vzz_axis": "at 89° to its shortest bond (to C)", "isotope": "17O", "quadrupole_coupling_size_MHz": 11.8, "highest_NQR_line_MHz": 3.16}, "O5": {"Vzz_1e21_V_per_m2": -18.9, "asymmetry": 0.92, "Vzz_axis": "at 89° to its shortest bond (to C)", "isotope": "17O", "quadrupole_coupling_size_MHz": 11.7, "highest_NQR_line_MHz": 3.13}, "O6": {"Vzz_1e21_V_per_m2": 16.2, "asymmetry": 0.32, "Vzz_axis": "towards a neighbouring S", "isotope": "17O", "quadrupole_coupling_size_MHz": 10.0, "highest_NQR_line_MHz": 2.95}, "S1": {"Vzz_1e21_V_per_m2": -20.9, "asymmetry": 0.1, "isotope": "33S", "quadrupole_coupling_size_MHz": 35.2, "highest_NQR_line_MHz": 17.6}, "S2": {"Vzz_1e21_V_per_m2": -21.0, "asymmetry": 0.09, "isotope": "33S", "quadrupole_coupling_size_MHz": 35.3, "highest_NQR_line_MHz": 17.7}, "F1": {"Vzz_1e21_V_per_m2": 27.6, "asymmetry": 0.18}, "F2": {"Vzz_1e21_V_per_m2": 27.6, "asymmetry": 0.18}, "F3": {"Vzz_1e21_V_per_m2": 27.7, "asymmetry": 0.17}, "F4": {"Vzz_1e21_V_per_m2": 27.7, "asymmetry": 0.17}}}, "ground_state": {"method": "r²SCAN+rVV10", "program": "dft", "energy_above_hull_meV_per_atom": 297, "magnetic_order": "none"}, "notes_on_the_results": {"notes": ["By Löwdin's projections, O1's p orbital along the axis of Vzz holds 1.88 electrons, and the two across it 1.42 each on average; O2's p orbital along the axis of Vzz holds 1.89 electrons, and the two across it 1.43 each on average; O4's p orbital along the axis of Vzz holds 1.88 electrons, and the two across it 1.42 each on average. These counts move charge from anions to cations, so they compare only between sites with like neighbours, and to about 0.03 electron. In our tests such counts followed large changes of a gradient, but not always those of about 10%.", "Where the asymmetry is near 1, Vzz's sign and axis say little.", "The remaining notes are on the crystal's structure and ground state.", "Its volume ends 6% smaller than in the measured structure from which it began. The calculation leaves out thermal and zero-point expansion."]}, "run_times": {"this_property": ["r²SCAN+rVV10 single point with electric field gradients (72 atoms, 60 k-points): 69 s on 16 vCPUs (Intel Xeon).", "r²SCAN+rVV10 single point (72 atoms, 60 k-points): 1.7 min on 16 vCPUs (Intel Xeon).", "Together these used 45 vCPU-minutes."]}}